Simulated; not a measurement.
{"formula": "Sc2GeS", "space_group": "R-3m", "property": "surface energy and work function", "of": {"face": "(1 0 -1 1)", "termination": "half a plane of Ge, with Sc at 0.81 Å beneath it as cut"}, "method": {"name": "r²SCAN on a slab", "program": "dft", "known_error": "In our r²SCAN tests, work functions were 0.2 eV too low on average and up to 0.7 (37 faces of 16 crystals), and five elements' mean surface energies within 21% of measurement; compounds' are untested."}, "notes": ["The surface stress is rough: in our test on one face of a metal, it went from 0.8 to 1.9 N/m with the mesh and the thickness.", "The cut leaves half of one plane on each side, and a face that ends in a whole plane can have very different values.", "The cut breaks 12.4 Sc–Ge (2.69 Å) and 8.3 Sc–S (2.69 Å) bonds per nm², for the two new faces together.", "The slab is bare and stoichiometric. A learned potential (PET-OMat) chose its cut and starting positions, from which r²SCAN relaxed it. A reconstruction may have been missed, and no other thickness was tried."], "caution": "Some of these results are doubtful; see the notes after them.", "structure": {"cell": {"a": 3.78, "c": 18.884}, "sites": [["Sc", "6c", 0, 0, 0.2502], ["Ge", "3a", 0, 0, 0], ["S", "3b", 0, 0, 0.5]], "relaxed_in": "r²SCAN", "starting_structure": "a calculated one from the Alexandria database", "slab": {"atoms": 40, "thickness_A": 16.1, "surface_cell": {"a": 3.78, "b": 12.78, "gamma": 90.0}}}, "values": {"surface_energy_J_per_m2": 1.54, "work_function_eV": 2.88, "tensile_surface_stress_averaged_over_directions_N_per_m": -0.7, "outer_atoms_move_out_from_slab_middle_A": {"Ge": -1.04}}, "ground_state": {"method": "r²SCAN", "program": "dft", "energy_above_hull_meV_per_atom": 24, "magnetic_order": "none"}, "notes_on_the_results": {"notes": ["Relaxing forms new Ge–Ge bonds of 2.63 Å.", "It moves Ge atoms by up to 1.1 Å, so the values are of a face that has rearranged, and may no longer end as it was cut.", "Another cut of this face gives 1.26 J/m²."]}, "run_times": {"this_property": ["The learned potential PET-OMat, first guess at the structure, which DFT may not use (4 atoms): 9 s on 4 vCPUs (Intel Xeon).", "The learned potential PET-OMat, screening and relaxations of candidate slabs, 3 runs (at most 112 atoms): from 26 s (1 face) to 1.8 min (13 faces) on 16 vCPUs (AMD EPYC), summing to 3.0 min.", "r²SCAN relaxation in a fixed cell (24 atoms, 50 k-points, cell with vacuum, 5 steps): 74 s on 4 vCPUs (Intel Xeon 6975P-C).", "r²SCAN single point (24 atoms, 120 k-points, cell with vacuum): 33 s on 16 vCPUs (Intel Xeon).", "r²SCAN single point (4 atoms, 3,000 k-points): 38 s on 4 vCPUs (AMD EPYC 9R45).", "r²SCAN relaxation in a fixed cell, 3 runs (cell with vacuum): from 17 s (16 atoms, 60 k-points, 4 steps) to 63 s (40 atoms, 30 k-points, 5 steps) on 16 vCPUs (AMD EPYC), summing to 2.3 min.", "r²SCAN single point, 6 runs: from 19 s (16 atoms, 135 k-points, cell with vacuum) to 83 s (40 atoms, 72 k-points, cell with vacuum) on 16 vCPUs (AMD EPYC), summing to 4.0 min.", "Together these used 2.8 vCPU-hours.", "These runs were for 4 cuts of its faces together."]}}